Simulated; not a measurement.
{"title": "The residual resistivity of amorphous Ru65W35", "composition, at.%": {"Ru": 65.0, "W": 35.0}, "series": ["The residual resistivity of amorphous Ru–W"], "method": "The Kubo–Greenwood formula, summed by our own script on the levels and velocities of plane-wave PAW DFT in VASP 6.6.1, in r²SCAN, PBEsol and LDA, all on structures that PBEsol relaxed at 400 eV on 2×2×2 k-points. Each method has one self-consistent run on each cell, on 8 other inequivalent k-points, at 400 eV, with a Gaussian smearing of 0.1 eV and the PBE PAW datasets Ru and W. The runs have no spin, and no moments were tried. A periodic cell conducts perfectly by itself, so each one's conductivity, as a mean over directions, was summed with an added scattering rate η of 0.1 to 0.5 eV (a Lorentzian's half width), and fitted to 1/(ρ + aη) + cη. The result is the cells' mean ρ, and the extrapolation is our own. The atoms are at rest, so it leaves out phonons, as well as grain boundaries, surfaces, spin–orbit coupling and localisation beyond the cell.", "structures found by": "Three glasses of 140 atoms in a cube were quenched on the learned potential PET-MAD-XS, which has no spin, with every mass set to 40 u. Each random packing was held at 4200 K for 4 ps, cooled to 1260 K at a fixed volume, in 20 ps, and then further at zero pressure. The learned potential PET-MAD relaxed its atoms, and PBEsol then relaxed those and its volume. That is a far faster quench than any real one, and a deposited film may be less dense, differently ordered, partly crystalline or of several phases.", "our tests": "We haven't tested the size of the glass's cell, or the speed of its quench.", "lab check": "This method missed its lab check on glasses. r²SCAN (or PBEsol, for one with moments) was off by a factor of 1.5 on average, where our limit for passing is 1.35, against the measured resistivities of 14 amorphous alloys of transition metals with Si, Al or N. It was too low for 12 of them, and sevenfold too low for the richest in Si. It also put two of Ti with Si in the wrong order, among three pairs that differ only in composition. All were of two elements, only one had N, and none had Cu, Ru, Rh, Ir, B, C, O or two transition metals.", "results": {"r²SCAN": {"the residual resistivity, in µΩ·cm": 117, "the same from each cell alone, µΩ·cm": [118, 113, 120], "the same from η of 0.2 to 0.6 eV, µΩ·cm": 116, "states at the Fermi level, per eV and atom": 0.8}, "PBEsol": {"the residual resistivity, in µΩ·cm": 113, "the same from each cell alone, µΩ·cm": [113, 110, 115], "the same from η of 0.2 to 0.6 eV, µΩ·cm": 111, "states at the Fermi level, per eV and atom": 0.86}, "LDA": {"the residual resistivity, in µΩ·cm": 111, "the same from each cell alone, µΩ·cm": [111, 108, 113], "the same from η of 0.2 to 0.6 eV, µΩ·cm": 110, "states at the Fermi level, per eV and atom": 0.86}}, "the methods' range, as % of their mean": 5, "each element's rough share of the states at the Fermi level within the atoms' spheres, in r²SCAN, %": {"Ru": 72, "W": 28}, "the relaxed cells, in PBEsol": {"density, g/cm³": 14.9, "shortest and typical distance from an atom of the first element to the nearest of the second, Å": {"W–W": [2.53, 2.73], "W–Ru": [2.33, 2.51], "Ru–Ru": [2.38, 2.55]}}, "the first cell": {"vectors, Å": [[12.646, 0.0, 0.0], [0.0, 12.646, 0.0], [0.0, 0.0, 12.646]], "atoms, Å": [["Ru", 7.97, 5.38, 0.35], ["Ru", 5.45, 3.14, 10.55], ["Ru", 9.92, 2.96, 8.31], ["Ru", 12.51, 0.49, 1.98], ["Ru", 12.47, 6.29, 8.22], ["Ru", 11.61, 12.26, 10.99], ["Ru", 10.06, 7.76, 8.2], ["Ru", 0.05, 12.63, 4.46], ["Ru", 5.94, 1.37, 0.75], ["Ru", 12.58, 5.34, 5.52], ["Ru", 10.83, 9.92, 11.91], ["Ru", 8.45, 7.44, 5.87], ["Ru", 12.63, 8.26, 12.53], ["Ru", 8.91, 8.91, 10.5], ["Ru", 1.33, 7.44, 6.39], ["Ru", 9.68, 9.72, 6.27], ["Ru", 6.67, 10.19, 10.83], ["Ru", 6.64, 11.52, 8.64], ["Ru", 12.38, 1.29, 6.78], ["Ru", 0.41, 1.53, 9.32], ["Ru", 12.36, 3.7, 7.86], ["Ru", 8.37, 0.35, 0.24], ["Ru", 3.55, 2.66, 0.11], ["Ru", 9.44, 9.2, 1.68], ["Ru", 11.39, 7.5, 6.01], ["Ru", 3.36, 11.32, 4.3], ["Ru", 4.89, 5.01, 3.75], ["Ru", 3.64, 4.85, 11.01], ["Ru", 2.72, 2.23, 10.25], ["Ru", 11.46, 2.38, 3.18], ["Ru", 1.58, 4.71, 9.33], ["Ru", 3.15, 10.92, 0.32], ["Ru", 5.75, 6.52, 1.63], ["Ru", 11.88, 3.45, 10.42], ["Ru", 10.52, 11.02, 3.65], ["Ru", 1.64, 10.78, 6.41], ["Ru", 6.46, 8.96, 2.26], ["Ru", 5.01, 9.07, 4.75], ["Ru", 10.57, 0.47, 8.49], ["Ru", 9.76, 3.89, 11.93], ["Ru", 4.26, 10.88, 10.66], ["Ru", 2.37, 9.09, 11.44], ["Ru", 4.68, 0.82, 4.56], ["Ru", 0.29, 9.97, 10.32], ["Ru", 9.43, 0.72, 2.75], ["Ru", 8.96, 2.93, 3.98], ["Ru", 3.52, 6.43, 7.98], ["Ru", 12.02, 9.39, 2.24], ["Ru", 1.93, 2.4, 7.58], ["Ru", 12.53, 9.77, 4.76], ["Ru", 4.0, 7.56, 10.22], ["Ru", 7.82, 6.17, 8.04], ["Ru", 5.9, 3.9, 0.64], ["Ru", 12.06, 3.7, 0.64], ["Ru", 3.44, 8.82, 6.81], ["Ru", 1.42, 6.57, 11.14], ["Ru", 5.16, 9.49, 8.55], ["Ru", 6.44, 3.15, 7.81], ["Ru", 2.16, 5.0, 3.82], ["Ru", 6.52, 7.77, 9.99], ["Ru", 3.53, 7.17, 2.8], ["Ru", 2.35, 9.0, 4.39], ["Ru", 10.41, 5.29, 9.55], ["Ru", 10.84, 3.28, 5.73], ["Ru", 10.45, 8.3, 3.97], ["Ru", 7.95, 1.24, 9.05], ["Ru", 2.0, 0.45, 0.84], ["Ru", 12.3, 4.75, 3.11], ["Ru", 8.53, 1.92, 6.38], ["Ru", 1.68, 7.9, 8.98], ["Ru", 0.47, 10.93, 0.23], ["Ru", 7.55, 2.45, 11.59], ["Ru", 11.59, 11.41, 6.47], ["Ru", 5.97, 11.2, 0.69], ["Ru", 7.98, 11.3, 2.29], ["Ru", 10.61, 1.56, 0.57], ["Ru", 5.84, 7.56, 6.92], ["Ru", 5.02, 8.94, 12.41], ["Ru", 7.87, 8.9, 8.12], ["Ru", 4.34, 1.59, 6.92], ["Ru", 6.31, 2.89, 5.0], ["Ru", 8.28, 12.02, 4.84], ["Ru", 8.43, 10.56, 12.51], ["Ru", 8.94, 11.75, 10.31], ["Ru", 1.73, 12.21, 10.89], ["Ru", 10.0, 7.4, 12.44], ["Ru", 8.23, 2.76, 1.37], ["Ru", 5.18, 1.05, 9.2], ["Ru", 2.31, 1.12, 3.46], ["Ru", 2.83, 0.08, 8.5], ["Ru", 8.01, 4.65, 5.8], ["W", 2.64, 10.21, 8.84], ["W", 4.07, 0.49, 11.62], ["W", 3.46, 3.2, 5.21], ["W", 11.32, 6.95, 1.89], ["W", 6.94, 1.16, 3.13], ["W", 0.33, 1.58, 11.94], ["W", 8.2, 9.43, 4.08], ["W", 1.53, 3.01, 1.98], ["W", 0.69, 2.85, 4.88], ["W", 9.99, 4.46, 1.89], ["W", 1.14, 5.96, 1.36], ["W", 10.67, 11.62, 1.14], ["W", 5.94, 11.33, 3.87], ["W", 5.73, 6.04, 11.82], ["W", 10.52, 10.31, 9.02], ["W", 1.51, 4.08, 11.91], ["W", 0.27, 11.82, 8.57], ["W", 2.15, 0.51, 5.92], ["W", 6.63, 0.1, 11.03], ["W", 1.4, 11.13, 2.76], ["W", 5.69, 5.5, 9.17], ["W", 10.23, 5.41, 7.0], ["W", 7.45, 8.1, 0.04], ["W", 3.93, 3.7, 8.41], ["W", 9.97, 5.56, 4.3], ["W", 8.52, 6.91, 2.39], ["W", 4.1, 9.79, 2.32], ["W", 10.39, 0.76, 5.18], ["W", 3.36, 7.09, 0.08], ["W", 9.92, 1.6, 10.73], ["W", 11.77, 5.69, 11.83], ["W", 1.77, 8.76, 1.53], ["W", 6.53, 0.47, 6.56], ["W", 3.59, 4.87, 1.39], ["W", 8.51, 6.33, 10.65], ["W", 6.79, 10.13, 6.29], ["W", 8.06, 3.88, 9.65], ["W", 2.04, 4.86, 6.72], ["W", 0.54, 7.3, 3.78], ["W", 12.47, 9.13, 7.65], ["W", 5.46, 5.05, 6.38], ["W", 4.5, 2.72, 2.71], ["W", 11.53, 7.81, 10.18], ["W", 3.63, 6.77, 5.28], ["W", 7.27, 4.55, 3.06], ["W", 8.81, 11.79, 7.41], ["W", 4.25, 0.05, 2.0], ["W", 4.43, 11.39, 6.76], ["W", 6.52, 7.0, 4.35]]}, "run_times": ["melting and quenching, on the learned potential PET-MAD-XS, 3 runs (140 atoms): 745 to 1,003 s each on 4 vCPUs (AMD EPYC, Intel Xeon).", "relaxations with the learned potential PET-MAD, and not DFT, 3 runs (140 atoms): 27 to 32 s each on 4 vCPUs (AMD EPYC).", "PBEsol relaxation, in VASP, 6 runs (140 atoms): 343 to 3,600 s each on 32 vCPUs (AMD EPYC, Intel Xeon).", "r²SCAN single point with optical matrix elements, in VASP, 3 runs (140 atoms): 1,940 to 2,795 s each on 32 vCPUs (AMD EPYC).", "PBEsol single point with optical matrix elements, in VASP, 3 runs (140 atoms): 868 to 1,360 s each on 32 vCPUs (AMD EPYC, Intel Xeon).", "LDA single point with optical matrix elements, in VASP, 3 runs (140 atoms): 1,354 to 1,454 s each on 32 vCPUs (AMD EPYC, Intel Xeon)."]}